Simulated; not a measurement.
{"formula": "NH4Cl", "space_group": "P6_3mc", "property": "spin–orbit splittings at the band edges", "method": {"name": "r²SCAN with spin–orbit coupling", "program": "dft", "known_error": "In our tests on 11 semiconductors with no atom heavier than tellurium, r²SCAN's split-off energies were typically 5% under the measured ones (in Carrier and Wei, arXiv:cond-mat/0403409), while its gaps are usually too narrow, and its spin splittings have had only one test against measurement (Sakano et al., arXiv:1205.3005)."}, "notes": ["The bands, and so the gap, were made self-consistent with spin–orbit coupling, with no atom moved.", "The remaining notes are on the crystal's structure and ground state.", "In a crystal of molecules, the gap in r²SCAN+rVV10 was typically 35 to 45% narrower than by G₀W₀ in our tests."], "values": {"r²SCAN_gap_without_the_coupling_eV": 5.76, "r²SCAN_gap_with_the_coupling_eV": 5.74, "valence_top_at": "M", "conduction_bottom_at": "Γ", "valence_spin_splitting_meV": 0, "valence_spin_splitting_coefficient_α_eV_Å": "under 0.05", "conduction_spin_splitting_meV": 0, "conduction_spin_splitting_coefficient_α_eV_Å": "under 0.05"}, "structure": {"cell": {"a": 5.281, "c": 8.181}, "sites": [["N", "2b", "1/3", "2/3", 0], ["H", "2b", "1/3", "2/3", 0.1266], ["H", "6c", 0.4402, 0.5598, 0.9587], ["Cl", "2b", "1/3", "2/3", 0.3882]], "relaxed_in": "r²SCAN+rVV10", "starting_structure": "a calculated one from the Open Quantum Materials Database"}, "ground_state": {"method": "r²SCAN+rVV10", "program": "dft", "energy_above_hull_meV_per_atom": 40, "magnetic_order": "none"}, "notes_on_the_results": {"notes": ["Without the coupling, neither edge is a threefold level that lies clear of the other bands, so no split-off energy is given.", "Spins at the valence edge: the band's two branches lie within 1 meV of each other. Near M they have no splitting that is linear in k, or one with a coefficient under 0.05 eV Å. The fit gives about 0.027, which is too small to be resolved here.", "Spins at the conduction edge: the band's two branches lie within 1 meV of each other. Near Γ they have no splitting that is linear in k, or one with a coefficient under 0.05 eV Å.", "The remaining notes are on the crystal's structure and ground state.", "The crystal lies 40 meV per atom above another structure of this formula, one from the Materials Project in space group P-43m."]}, "run_times": {"this_property": ["r²SCAN single point, 2 runs (12 atoms): 5 s (75 k-points) and 8 s (245 k-points) on 4 vCPUs (Intel Xeon).", "r²SCAN single point with band energies, 2 runs (12 atoms, 75 k-points): 6 s (bands at 12 k-points) and 10 s (bands at 49 k-points) on 4 vCPUs (Intel Xeon).", "r²SCAN+SOC single point with band energies (12 atoms, 75 k-points, with a search for the band edges over many further k-points): 10 s on 16 vCPUs (Intel Xeon).", "Together these used 4.6 vCPU-minutes."]}}